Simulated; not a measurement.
{"formula": "YSb", "space_group": "Fm-3m", "property": "the elastic constants, and the bulk, shear and Young's moduli", "method": {"name": "small strains, starting from the crystal as relaxed in r²SCAN", "program": "VASP 6.6.1", "run_in": "r²SCAN", "as_run": ["VASP strained the relaxed crystal, in r²SCAN."], "in_general": "The cell is strained slightly along each independent direction, its atoms are relaxed, and the elastic constants are read from the stresses, in the ground state's own method and magnetic order. The moduli are Hill's means for a dense polycrystal at 0 K. They say how a perfect crystal gives at first, and nothing of when it yields or breaks. Our DFT code, VASP or ABINIT gives the forces and stresses, and our own scripts fit the constants to them. Outside our DFT code they also relax the atoms, and they correct VASP's stress for its cutoff."}, "notes": ["VASP strained the relaxed crystal, in r²SCAN."], "values": {"bulk_modulus_in_GPa": 64, "shear_modulus_in_GPa": 40, "Young's_modulus_in_GPa": 100}, "structure": {"cell": {"a": 6.21}, "sites": [["Y", "4a", 0, 0, 0], ["Sb", "4b", 0.5, 0.5, 0.5]], "relaxed_in": "r²SCAN", "starting_structure": "a measured one from the Crystallography Open Database"}, "notes_on_the_results": {"notes": ["Elastic constants in GPa (atoms relaxed under strains of about 2%): C₁₁ = 153, C₁₂ = 19.9, C₄₄ = 28.6.", "A polycrystal, by Hill's mean: bulk modulus 64.1 GPa, shear modulus 40.4 GPa, Young's modulus 100 GPa, Poisson's ratio 0.24."]}, "run_times": {"this_calculation": ["The learned potential PET-OMat, finite-difference Hessian to precondition DFT's relaxation, 2 runs (2 atoms): 1 s each on 4 vCPUs (AMD EPYC).", "VASP, r²SCAN relaxation in a fixed cell for the elastic constants, 2 runs (2 atoms, 19×19×19 k-mesh, 1 step): 6.7 to 8.2 min each on 16 vCPUs (AMD EPYC).", "Together these used 4.0 vCPU-hours."]}}